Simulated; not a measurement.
{"formula": "V3Mn3Si2", "space_group": "R32", "property": "orbital make-up of the electronic states", "method": {"name": "r²SCAN, with Löwdin's projections of the states", "program": "our DFT code", "known_error": "In our tests on 61 crystals, our DFT code and VASP agreed within 0.05 eV on a centre and 1 point on a share nine times in ten, but another choice of orbitals often changes a share by 10 to 60% of itself, and typically moves a centre by 0.1 eV, or by 0.3 for an early metal's d and 0.7 for a metal's p."}, "notes": ["Our DFT code projects the states on free atoms' orbitals, made orthogonal by Löwdin's method, and our own script averages over energy, so counts and shares are approximate.", "A shell's centre is the mean energy of the middle 80% of its filled states, over all its element's atoms, and its marks are the means around their 10% and 90% points. Its count includes its share of the bonds, so a formally empty shell has one too.", "Energies are from the Fermi level, and states are counted down to −12 eV, or −17 for V 3d and Si 3p. A shell may have gaps between its marks, so its centre is a mean and needn't be a level. Weight in a distant band can pull a mark far out, and the centre too.", "Densities of states are of both spins, and are converged to about 5%, except beside narrow peaks and in dips. Those at the Fermi level are averaged over about 0.1 eV, so beside a steep edge they take in its tail.", "The rest of the states lies in shells that aren't named, such as most elements' outer s, or in no orbital, as between the atoms. Most metals' empty p shells aren't projected on, so their neighbours' counts and shares take in part of that weight.", "The remaining notes are on the crystal's structure and ground state.", "r²SCAN can give a metal moments that are too large, or that the real one lacks, and can choose the wrong order."], "structure": {"cell": {"a": 6.486, "c": 7.91}, "sites": [["V", "9d", 0.7513, 0, 0], ["Mn", "9e", 0.2537, 0, 0.5], ["Si", "6c", 0, 0, 0.2544]], "relaxed_in": "r²SCAN", "starting_structure": "a calculated one, made by putting other elements into a structure from the Materials Project or the Crystallography Open Database and relaxing it with the learned potential PET-OMat"}, "values": {"filled_shells": {"V 3d": {"electrons_per_atom": 4.0, "centre_eV": -2.29, "lower_mark_eV": -4.8, "upper_mark_eV": -0.6}, "Mn 3d": {"electrons_per_atom": 6.0, "centre_eV": -2.44, "lower_mark_eV": -4.4, "upper_mark_eV": -0.8}, "Si 3p": {"electrons_per_atom": 3.2, "centre_eV": -4.28, "lower_mark_eV": -6.1, "upper_mark_eV": -1.8}}, "states_at_the_fermi_level_per_eV_per_atom": 0.65, "mean_states_per_eV_per_atom_in_ranges_from_the_fermi_level": {"−1.5 to 0 eV": 0.84, "−0.3 to 0 eV": 0.56, "0 to 0.3 eV": 0.67, "0 to 1.5 eV": 0.89}, "shares_at_the_fermi_level_percent": {"Mn 3d": 45, "V 3d": 43, "Si 3p": 5, "the rest": 7}, "states_at_the_fermi_level_per_eV_per_atom_of_its_element": {"V 3d": 0.74, "Mn 3d": 0.78, "Si 3p": 0.13}}, "ground_state": {"method": "r²SCAN", "program": "our DFT code", "energy_above_hull_meV_per_atom": 33, "magnetic_order": "ferrimagnetic"}, "notes_on_the_results": {"notes": ["Within 1.5 eV of the Fermi level the density of states, per eV and atom and averaged over about 0.1 eV, is highest (1.40) at the upper end of that range. Within 1.5 eV of the Fermi level it is lowest (0.45) at −0.45 eV."]}, "run_times": {"this_property": ["Our DFT code, r²SCAN single point with density of states (8 atoms, 8×8×8 k-mesh, 14×14×14 k-mesh for the density of states, spin-polarised): 56 s on 16 vCPUs (AMD EPYC)."]}}